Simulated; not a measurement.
{"formula": "Si2(CN2)N2", "space_group": "Aea2", "property": "Raman spectrum", "method": {"name": "harmonic modes at Γ, from force constants, Born charges and Raman tensors by perturbation theory in r²SCAN, with Placzek's formula for a powder's areas at 532 nm and 300 K, off resonance", "program": "The DFT code, with our own scripts for the modes, their symmetries and their areas", "known_error": "In our tests on 40 insulators, half of 110 measured Raman lines were met within 1.4%, and nine in ten within 7%; the line of largest area was the one that is measured strongest in 8 of 10 crystals (whose spectra we took from memory), and no efficiency was set against a measured one."}, "notes": ["Strongest means of largest area. Widths aren't calculated, and a narrow line may stand taller.", "Only a few kinds of bond are examined in naming a mode's motion, so it may also stretch others.", "Wavevectors q are in the reciprocal axes of the conventional cell. After ≡ comes the shortest equivalent one.", "The remaining notes are on the crystal's structure and ground state.", "The gap in r²SCAN is typically 20 to 30% too narrow, by our tests."], "caution": "Some of these results are doubtful; see the notes after them.", "structure": {"cell": {"a": 5.469, "b": 13.925, "c": 4.85}, "sites": [["Si", "8b", 0.0971, 0.2023, 0], ["C", "4a", 0, 0, 0.0489], ["N", "8b", 0.0286, 0.0856, 0.0551], ["N", "8b", 0.1257, 0.2281, 0.6543]], "relaxed_in": "r²SCAN", "starting_structure": "a calculated one from the Materials Project"}, "values": {"lines_allowed_by_symmetry": 39, "strongest_line_cm-1": 1626, "strongest_line_percent_of_area": 42, "strongest_line_efficiency_1e-9_per_cm_per_sr": 130, "total_efficiency_1e-9_per_cm_per_sr": 310, "lines": [{"frequency_cm-1": 99, "symmetry": "B1", "area_percent_of_strongest": "<1", "kinetic_energy_and_motion": "N 73%"}, {"frequency_cm-1": 143, "symmetry": "A1", "area_percent_of_strongest": 11, "kinetic_energy_and_motion": "N 92%; turns CN₂ groups"}, {"frequency_cm-1": 154, "symmetry": "B2", "area_percent_of_strongest": 67, "kinetic_energy_and_motion": "N 95%; turns CN₂ groups"}, {"frequency_cm-1": 162, "symmetry": "A2", "area_percent_of_strongest": 18, "kinetic_energy_and_motion": "N 81%, C 17%; shifts CN₂ groups"}, {"frequency_cm-1": 176, "symmetry": "A2", "area_percent_of_strongest": 14, "kinetic_energy_and_motion": "N 87%; turns CN₂ groups"}, {"frequency_cm-1": 192, "symmetry": "A1", "area_percent_of_strongest": 9, "kinetic_energy_and_motion": "N 70%, Si 18%"}, {"frequency_cm-1": 203, "symmetry": "B2", "area_percent_of_strongest": 2, "kinetic_energy_and_motion": "N 73%, C 24%; shifts CN₂ groups"}, {"frequency_cm-1": 210, "symmetry": "B1", "area_percent_of_strongest": 2, "kinetic_energy_and_motion": "N 95%; turns CN₂ groups"}, {"frequency_cm-1": 289, "symmetry": "B1", "area_percent_of_strongest": "<1", "kinetic_energy_and_motion": "Si 54%, N 35%"}, {"frequency_cm-1": 333, "symmetry": "A1", "area_percent_of_strongest": "<1", "kinetic_energy_and_motion": "N 52%, Si 46%"}, {"frequency_cm-1": 389, "symmetry": "A2", "area_percent_of_strongest": "<1", "kinetic_energy_and_motion": "N 88%"}, {"frequency_cm-1": 426, "symmetry": "B2", "area_percent_of_strongest": "<1", "kinetic_energy_and_motion": "Si 67%, N 32%"}, {"frequency_cm-1": 436, "symmetry": "B1", "area_percent_of_strongest": "<1", "kinetic_energy_and_motion": "N 80%, Si 16%"}, {"frequency_cm-1": 439, "symmetry": "A1", "area_percent_of_strongest": 2, "kinetic_energy_and_motion": "N 59%, Si 39%"}, {"frequency_cm-1": 449, "symmetry": "A2", "area_percent_of_strongest": "<1", "kinetic_energy_and_motion": "Si 81%, N 18%"}, {"frequency_cm-1": 510, "symmetry": "B2", "area_percent_of_strongest": "<1", "kinetic_energy_and_motion": "N 73%, Si 25%"}, {"frequency_cm-1": 518, "symmetry": "A2", "area_percent_of_strongest": "<1", "kinetic_energy_and_motion": "Si 80%, N 16%"}, {"frequency_cm-1": 539, "symmetry": "B1", "area_percent_of_strongest": "<1", "kinetic_energy_and_motion": "C 74%, N 25%; bends CN₂ groups"}, {"frequency_cm-1": 555, "symmetry": "A1", "area_percent_of_strongest": "<1", "kinetic_energy_and_motion": "C 71%, N 27%; bends CN₂ groups"}, {"frequency_cm-1": 556, "symmetry": "B2", "area_percent_of_strongest": "<1", "kinetic_energy_and_motion": "C 72%, N 28%; bends CN₂ groups"}, {"frequency_cm-1": 571, "symmetry": "A2", "area_percent_of_strongest": "<1", "kinetic_energy_and_motion": "C 67%, N 29%; bends CN₂ groups"}, {"frequency_cm-1": 629, "symmetry": "B2", "area_percent_of_strongest": "<1", "kinetic_energy_and_motion": "Si 79%, N 16%"}, {"frequency_cm-1": 633, "symmetry": "A2", "area_percent_of_strongest": "<1", "kinetic_energy_and_motion": "Si 88%"}, {"frequency_cm-1": 635, "symmetry": "A1", "area_percent_of_strongest": 4, "kinetic_energy_and_motion": "Si 92%"}, {"frequency_cm-1": 705, "symmetry": "B1", "area_percent_of_strongest": "<1", "kinetic_energy_and_motion": "Si 90%"}, {"frequency_cm-1": 749, "symmetry": "B1", "area_percent_of_strongest": "<1", "kinetic_energy_and_motion": "Si 47%, N 38%, C 15%; stretches Si–N"}, {"frequency_cm-1": 762, "symmetry": "B2", "area_percent_of_strongest": "<1", "kinetic_energy_and_motion": "Si 49%, N 37%; stretches Si–N"}, {"frequency_cm-1": 893, "symmetry": "A1", "area_percent_of_strongest": 1, "kinetic_energy_and_motion": "N 71%, Si 29%; stretches Si–N"}, {"frequency_cm-1": 898, "symmetry": "B2", "area_percent_of_strongest": "<1", "kinetic_energy_and_motion": "N 82%, Si 17%; stretches Si–N"}, {"frequency_cm-1": 917, "symmetry": "B1", "area_percent_of_strongest": "<1", "kinetic_energy_and_motion": "N 74%, Si 26%; stretches Si–N"}, {"frequency_cm-1": 931, "symmetry": "A2", "area_percent_of_strongest": "<1", "kinetic_energy_and_motion": "N 84%, Si 16%; stretches Si–N"}, {"frequency_cm-1": 936, "symmetry": "A1", "area_percent_of_strongest": "<1", "kinetic_energy_and_motion": "N 80%, Si 20%; stretches Si–N"}, {"frequency_cm-1": 961, "symmetry": "B1", "area_percent_of_strongest": "<1", "kinetic_energy_and_motion": "N 96%; stretches Si–N"}, {"frequency_cm-1": 998, "symmetry": "B2", "area_percent_of_strongest": "<1", "kinetic_energy_and_motion": "N 87%; stretches Si–N"}, {"frequency_cm-1": 1005, "symmetry": "A2", "area_percent_of_strongest": "<1", "kinetic_energy_and_motion": "N 87%; stretches Si–N"}, {"frequency_cm-1": 1614, "symmetry": "A2", "area_percent_of_strongest": 3, "kinetic_energy_and_motion": "N 98%; stretches C–N symmetrically"}, {"frequency_cm-1": 1626, "symmetry": "A1", "area_percent_of_strongest": 100, "kinetic_energy_and_motion": "N 97%; stretches C–N symmetrically"}, {"frequency_cm-1": 2273, "symmetry": "B1", "area_percent_of_strongest": "<1", "kinetic_energy_and_motion": "C 69%, N 31%; stretches C–N antisymmetrically"}, {"frequency_cm-1": 2334, "symmetry": "B2", "area_percent_of_strongest": "<1", "kinetic_energy_and_motion": "C 69%, N 31%; stretches C–N antisymmetrically"}], "optical_modes_by_where_symmetry_allows_them": {"Raman": "10A2", "Raman and infrared": "9A1 + 10B1 + 10B2"}, "mean_electronic_permittivity": 3.34}, "ground_state": {"method": "r²SCAN", "program": "dft", "energy_above_hull_meV_per_atom": 85, "magnetic_order": "none"}, "notes_on_the_results": {"notes": ["The line at 154 cm⁻¹ is 67% as strong as the strongest, so the calculation's error could make them change places.", "In the vibration at 1626 cm⁻¹, with the largest move of an atom taken as 0.1 Å, the first-order changes of length include +0.10 Å for C–N (1.20 Å long) and −0.11 to 0.00 Å for Si–N (1.69 to 1.73 Å long, and changing most at 1.69).", "Polar modes are given at their transverse frequencies, with only the Raman area that is scattered within about 15 cm⁻¹ of those. Their longitudinal and oblique waves scatter at other frequencies, up to 2478 cm⁻¹, and are left out of the lines, the total and the shares.", "Its harmonic spectrum, by frozen waves, has a mode of 43i cm⁻¹ at the zone-boundary point q = (0, 0, 1) ≡ (0, 1, 0), so the crystal may distort at 0 K, and all of this is for the undistorted structure."]}, "run_times": {"this_property": ["r²SCAN DFPT Γ-point phonons, permittivity and Born charges with their ground state (14 atoms, 75 k-points, further k-points of its own for the field's response): 12 s on 16 vCPUs (AMD EPYC).", "r²SCAN DFPT Raman tensors and χ⁽²⁾ with their ground state (14 atoms, 48 k-points, 100-point k-mesh for the density and further k-points of its own for the field's response): 26 s on 16 vCPUs (AMD EPYC).", "Together these used 10 vCPU-minutes."]}}